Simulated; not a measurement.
{"title": "A matched pair for the selective deposition of Mo: MoOF₄, with BuSH as the inhibitor, on Mo(110) and on Si₃N₄", "precursor": "MoOF₄ [tetrafluorooxomolybdenum]", "inhibitor": "BuSH [butanethiol]", "co-reactant": "H₂ [hydrogen]", "series": ["Selective deposition: each precursor, after BuSH [butanethiol], on two surfaces. The first is bare Mo(110), and the second is amorphous Si₃N₄ with 4.3 NH₂ and 4.3 NH per nm²", "Selective deposition: MoOF₄ [tetrafluorooxomolybdenum], after each inhibitor, on two surfaces. The first is bare Mo(110), and the second is amorphous Si₃N₄ with 4.3 NH₂ and 4.3 NH per nm²"], "method": "Plane-wave PAW DFT, on periodic slabs. Learned potentials quenched any glass and proposed the poses and paths, and r²SCAN+rVV10 refined the lowest, so it gives the structures, bond lengths and charges. The other functionals' energies are single points on those structures, with hybrids only where the slab has a gap. A lower pose or path may exist, and only a few sorts of first reaction were searched. On a layer those were up to three sorts at what is left of the surface, and one attack on the inhibitor.", "known_errors": "Such calculations failed our test of whether they predict a measured selectivity. A kinetic rule, which we fixed beforehand, turned their energies into a call of growth on one surface, on the other, or with no selectivity. It was right for 22 of 50 published cases (44%), where always saying “no selectivity” is right for 25. Of the 25 selective cases it got 6 and had 3 backwards, and it called 9 of the other 25 selective. Where all the functionals agreed it was right for 19 of 38. On 24 further cases it got 11, as does that same guess. This tests the slabs, the energies and that rule together, and says nothing of any one energy's accuracy. The simpler comparisons of rates that are given here weren't tested themselves, and neither they nor the methods' agreement should be read as a forecast of whether or where a film grows. Each surface is one small, ideal patch, which is taken to stay as it is. A rate is that of the most reactive site that was found, however scarce, so a face with few such sites can seem as reactive as one with many. Steps, grain boundaries, dirt, later reactions, the precursor's decomposition in the gas and the growth of nuclei are left out, so a ratio of first steps' rates isn't a film's selectivity. This method's transition states missed our check against measurements: r²SCAN+rVV10 put 18 of 19, mostly of small molecules on silicon and metals, lower against the gas than experiments do, and was off by 0.38 eV on average (76% of their mean size, or 3.7 decades in a rate at 250 °C), and rev-vdW-DF2 by 0.30 eV (59%). A second check judged r²SCAN+rVV10's mean errors by pass marks that we fixed beforehand. Its measurements are mostly of small molecules, and its desorptions mostly of weakly bound ones, near 200 K. The 55 free-energy barriers to desorption from metals were 22% off, mostly too high, which passes, but is no better than guessing one value for all (rev-vdW-DF2 was 30% off, mostly too low, and misses). Without Au and Ag r²SCAN+rVV10's error is 32%, which would miss. The 31 on bare oxides and graphite were 18% off, which passes (rev-vdW-DF2 was 29% off, and misses). The 20 prefactors of desorption were 1.5 decades off, mostly too high, which only just passes, but is no better than guessing one value for all. The 16 free-energy barriers to a first reaction on metals were 26% off, mostly too low, which misses (rev-vdW-DF2 was 26% off, mostly too low, and misses). The 14 free-energy barriers to a layer's decomposition on metals were 51% off, mostly too high, which misses, and is no better than guessing one value for all (rev-vdW-DF2 was 50% off, and misses). The worst was four times too high, in a perfect layer that left its fragments no free site, and 3 more layers gave no value. The 10 chances that a precursor reacts at a collision were 4.2 decades off, too high in 8, which misses, and is no better than guessing one value for all (rev-vdW-DF2 was 4.0 decades off, too high in 8, and misses). About half of those references are our estimates from the dose that saturates a face, whereas the calculation is for its best site. The 12 chances that H₂ or CH₄ reacts at a collision with a metal were 1.6 decades off, too high in 12, which passes (rev-vdW-DF2 was 1.0 decades off, too high in 10, and passes). The 43 full layers' densities were 27% off, which misses. On metals the outcome was right for 42 of 43 molecules that react on heating, and 18 of 27 that leave whole, which misses. Another 5 of its slowest cases hadn't ended. No rate was checked for a precursor of Mo, Ru or Hf, on a native oxide, or for any precursor on a layer. The Si₃N₄ slab isn't in its lowest form. The values here count from the slab as it was prepared, unless they say otherwise.", "definitions": "Energies are electronic ones, in eV, with no zero-point term. A binding energy, a top and a reaction energy count from the surface and the molecule apart, and are negative where they lie lower. A reaction's top is its highest saddle, or what stands in for one, and its products may lie higher still. Its barrier is that top above the whole molecule's bound state, as it's given. No barrier was searched between that state and the gas or a path's start, so the desorption barrier is taken as the binding's size. A reaction's values are those of the site where its path was followed, and its product may lie lower at another. A table of the fastest reaction's rates takes each method's own fastest at each temperature. But on a layer each reaction's way in from the gas was followed too, and gives the top where it's the harder step. A layer's loss counts from the intact layer, with any co-reactant apart. It's that of one of the better-held molecules, so a weaker one may go sooner, and the last ones later. A method that has no value for it is given r²SCAN+rVV10's in the fates. Those and the uptakes are a freshly dosed layer's, before any co-reactant. A star marks what is bound to the surface, and ·H a molecule or ligand that has taken up a hydrogen.", "rates": {"about": "Rates are by transition-state theory, from each named method's energies on r²SCAN+rVV10's structures, with a value for each temperature. The spread is the range of the methods' logarithms. rev-vdW-DF2 and optB88-vdW are close kin, so their agreement shows little. Gases are ideal, with their translation, rigid rotation, symmetry number and spin. Calculated vibrations are r²SCAN+rVV10's harmonic ones, of the whole molecule and of the surface's light atoms that it engages. A small imaginary one counts as real, and any under 50 cm⁻¹ is raised to that. Vibrations from the clean face are r²SCAN+rVV10's harmonic ones for the same sort of state without the inhibitor, so they leave out any entropy that crowding takes. Estimated vibrations come from a rule of ours, which turns a gas's rigid motions into soft vibrations and is fitted to calculated ones, so their prefactors are only typical ones. On 919 calculated states, most of them outside that fit, it misses the free energy's thermal part by 12% on average (about 13-fold in a rate at 280 °C), and by far more with bulky ligands, so it's shifted to match a like calculated state where there is one. Every site is taken to cover 0.2 nm², to match the calculated one, to ignore its neighbours and to trap each molecule that strikes it while it's empty. Desorption follows from that by detailed balance. “At once” marks a constant over kT/h, about 10¹³ s⁻¹, where this theory fails and no spread is given. A reaction's rate is how fast an unreacted site is converted for good, if that were its only reaction. A product can fall back until its by-product leaves, or until a further step uses it up, which is assumed to take a second. Only the time that a site spends unreacted is counted, so a rate can exceed that step's. A layer's group that leaves as a molecule counts as lost only once it's in the gas. An H atom that splits off an arriving molecule on a metal is assumed not to return. The rate includes the wait for a molecule, so it can't exceed the collisions, and methods that all reach that limit may still differ on the barrier. Tunnelling, other conformers and a weakly bound molecule's free gliding are left out, so the spread isn't the whole error. These are single steps on an ideal face, and not rates of growth.", "celsius": [250, 400, 550], "pressures_Pa": {"precursor": 10, "inhibitor": 100, "co-reactant": 100}}, "surfaces": {"Mo(110)": {"is": "bare Mo(110)", "work_function_eV": {"r²SCAN+rVV10": 4.74}}, "Si₃N₄": {"is": "amorphous Si₃N₄ with 4.3 NH₂ and 4.3 NH per nm²", "note": "This is one patch of 1.2 nm² of one glass, whose sites differ from each other and from other patches'. Its top has tetrahedra that share an edge, which may be unusually reactive.", "slab's_band_edges_from_the_vacuum_eV": {"r²SCAN+rVV10": {"highest_filled": -4.53, "lowest_empty": -0.76}, "HSE06-D3(BJ)": {"highest_filled": -5.15, "lowest_empty": -0.75}}}}, "precursor_on_the_clean_surfaces": {"Mo(110)": {"cell": "1.12 nm², 64 atoms before the gas, 3×3 k-points and 570 eV", "whole_molecule": "No adsorbed state in which it stays whole is given.", "fastest_reaction_by_r²SCAN+rVV10_at_400_C": {"equation": "MoOF₄ → MoOF₃* + F*", "doubts": ["Some of these results are doubtful; see the notes after them."], "sort": "scission of its Mo–F bond", "bader_charge_of_the_gas's_atoms_at_its_end_e": -2.09, "reaction_energy_eV": {"r²SCAN+rVV10": -4.78, "rev-vdW-DF2": -4.22, "optB88-vdW": -4.32, "spread": "0.56 eV (12%)"}, "vibrations": "calculated", "notes_on_the_results": {"doubts": ["No barrier was found on the path to its product, so its rate is an upper limit.", "Its reaction energy is that of a lower form of the product, to which no way was calculated."]}}, "other_reactions": [{"equation": "MoOF₄ → MoF₄* + O*", "doubts": ["Some of these results are doubtful; see the notes after them."], "r²SCAN+rVV10": {"reaction_energy_eV": -5.01}, "notes_on_the_results": {"doubts": ["Another proposed path, which might be lower, came to nothing in DFT.", "One of its bonds parts where no saddle was located, so its saddle is that of another stage."]}}], "notes_on_the_results": {"doubts": ["No bound state of the whole molecule was found, as the poses that DFT relaxed reacted."]}}, "Si₃N₄": {"cell": "1.16 nm², 105 atoms before the gas, 1×1 k-points and 570 eV", "doubts": ["Some of these results are doubtful; see the notes after them."], "whole_molecule": {"held_by": "1 bond between its Mo and the face's N and 1 hydrogen bond between its F and the face's H", "shortest_distances_Å": {"its Mo to the face's N": 2.41, "its F to the face's H": 2.14}, "bader_charge_of_the_bound_molecule_e": -0.18, "binding_energy_eV": {"r²SCAN+rVV10": -1.54, "rev-vdW-DF2": -1.34, "optB88-vdW": -1.53, "HSE06-D3(BJ)": -1.61, "spread": "0.27 eV (18%)"}, "vibrations": "calculated", "desorption": {"log10_prefactor_per_second_at_400_C": 16.9, "log10_rate_constant_per_second": {"r²SCAN+rVV10": [3.4, 6.4, 8.3], "rev-vdW-DF2": [5.3, 7.9, 9.5], "optB88-vdW": [3.5, 6.5, 8.4], "HSE06-D3(BJ)": [2.7, 5.9, 7.9], "spread": [2.6, 2.0, 1.6]}}}, "fastest_reaction_by_r²SCAN+rVV10_at_400_C": {"equation": "N–H* + MoOF₄ → N–MoOF₃* + HF", "sort": "exchange of its F with the face's N–H", "lengths_at_its_top_Å": {"N–H, parting": 4.7, "Mo–F, parting": 4.32, "Mo–N, forming": 1.88}, "reaction_energy_with_the_by_product_in_the_gas_eV": {"r²SCAN+rVV10": -0.35, "rev-vdW-DF2": -0.32, "optB88-vdW": -0.43, "HSE06-D3(BJ)": -0.65, "spread": "0.33 eV (94%)"}, "the_same_with_the_product_settled_to_a_lower_form_which_the_rates_do_not_use_eV": {"r²SCAN+rVV10": -0.56, "rev-vdW-DF2": -0.5, "optB88-vdW": -0.59, "HSE06-D3(BJ)": -0.81, "spread": "0.31 eV (55%)"}, "desorption_barrier_of_the_by_product_eV": {"r²SCAN+rVV10": 0.57, "rev-vdW-DF2": 0.54, "optB88-vdW": 0.57, "HSE06-D3(BJ)": 0.54, "spread": "0.03 eV (5%)"}, "vibrations": "calculated and estimated", "log10_prefactor_per_second_at_400_C": 14.2}, "other_reactions": [{"equation": "MoOF₄ → MoOF₃* + F*, opening one of the face's Si–N bonds", "r²SCAN+rVV10": {"reaction_energy_eV": -1.67}, "notes_on_the_results": {"doubts": ["At 400 °C its product mostly falls back."]}}, {"equation": "MoOF₄ → MoOF₃* + F*", "r²SCAN+rVV10": {"reaction_energy_eV": -2.1}, "notes_on_the_results": {"doubts": ["Bonds other than its own changed too, and the energies include that."]}}, {"equation": "N–H* + MoOF₄ → N–MoF₄(OH)*", "doubts": ["Some of these results are doubtful; see the notes after them."], "r²SCAN+rVV10": {"reaction_energy_eV": -0.33}, "notes_on_the_results": {"doubts": ["At 400 °C its product mostly falls back.", "Its saddle is very loose, or another motion's."]}}], "notes_on_the_results": {"doubts": ["In r²SCAN+rVV10 the bound molecule closes the slab's gap, so part of an electron has probably moved between them, and the binding may depend more than usual on the cell and the functional."]}}}, "inhibitor_on_the_clean_surfaces": {"Mo(110)": {"cell": "1.12 nm², 64 atoms before the gas, 3×3 k-points and 510 eV", "whole_molecule": {"held_by": "2 bonds between its S and the face's Mo", "shortest_distances_Å": {"its S to the face's Mo": 2.42}, "bader_charge_of_the_bound_molecule_e": -0.24, "binding_energy_eV": {"r²SCAN+rVV10": -2.05, "rev-vdW-DF2": -1.85, "optB88-vdW": -1.84, "spread": "0.21 eV (10%)"}, "vibrations": "calculated", "desorption": {"log10_prefactor_per_second_at_400_C": 17.8, "log10_rate_constant_per_second": {"r²SCAN+rVV10": [-0.9, 3.3, 5.9], "rev-vdW-DF2": [1.0, 4.8, 7.1], "optB88-vdW": [1.1, 4.9, 7.2], "spread": [2.0, 1.6, 1.3]}}}, "fastest_reaction_by_r²SCAN+rVV10_at_400_C": {"equation": "BuSH → C₄H₉S* + H*", "sort": "a reaction in which its S–H bond parts", "lengths_at_its_top_Å": {"S–H, parting": 1.41}, "bader_charge_of_the_gas's_atoms_at_its_end_e": -1.1, "vibrations": "calculated and estimated", "log10_prefactor_per_second_at_400_C": 12.4}, "other_reactions": [{"equation": "BuSH → SBu* + H*, by S–H scission"}, {"equation": "BuSH → C₄H₉S* + H*, by C–H scission"}]}, "Si₃N₄": {"cell": "1.16 nm², 105 atoms before the gas, 1×1 k-points and 510 eV", "whole_molecule": {"held_by": "1 hydrogen bond between its H and the face's N and 1 hydrogen bond between its S and the face's H", "shortest_distances_Å": {"its H to the face's N": 2.03, "its S to the face's H": 2.5}, "bader_charge_of_the_bound_molecule_e": -0.04, "binding_energy_eV": {"r²SCAN+rVV10": -0.77, "rev-vdW-DF2": -0.71, "optB88-vdW": -0.87, "HSE06-D3(BJ)": -0.88, "ωB97M-V": -0.77, "spread": "0.17 eV (22%)"}, "vibrations": "calculated", "desorption": {"log10_prefactor_per_second_at_400_C": 17.1, "log10_rate_constant_per_second": {"r²SCAN+rVV10": [10.9, 12.3, 13.2], "rev-vdW-DF2": [11.5, 12.8, "at once"], "optB88-vdW": [9.9, 11.6, 12.6], "HSE06-D3(BJ)": [9.8, 11.5, 12.5], "ωB97M-V": [10.9, 12.3, 13.2], "spread": [1.7, 1.3, null]}}}, "fastest_reaction_by_r²SCAN+rVV10_at_400_C": {"equation": "NH₂* + BuSH → SBu* + NH₃", "sort": "condensation of its S–H with the face's N–H group", "lengths_at_its_top_Å": {"S–H, parting": 2.42, "H–N, forming": 1.02, "Si–S, forming": 2.84}, "reaction_energy_with_the_by_product_in_the_gas_eV": {"r²SCAN+rVV10": -0.19, "rev-vdW-DF2": -0.22, "optB88-vdW": -0.29, "HSE06-D3(BJ)": -0.34, "ωB97M-V": -0.2, "spread": "0.15 eV (79%)"}, "the_same_with_the_product_settled_to_a_lower_form_which_the_rates_do_not_use_eV": {"r²SCAN+rVV10": -0.32, "rev-vdW-DF2": -0.33, "optB88-vdW": -0.42, "HSE06-D3(BJ)": -0.46, "ωB97M-V": -0.36, "spread": "0.14 eV (44%)"}, "desorption_barrier_of_the_by_product_eV": {"r²SCAN+rVV10": 0.54, "rev-vdW-DF2": 0.51, "optB88-vdW": 0.57, "HSE06-D3(BJ)": 0.56, "ωB97M-V": 0.55, "spread": "0.06 eV (11%)"}, "vibrations": "calculated", "log10_prefactor_per_second_at_400_C": 11.5}, "other_reactions": [{"equation": "BuSH → SBu* + H*, by S–H scission, opening one of the face's Si–N bonds", "notes_on_the_results": {"doubts": ["At 400 °C its product mostly falls back."]}}]}}, "inhibitor_layers": {"Mo(110)": {"form": "a layer of C₄H₉S from BuSH, held by S–Mo bonds (BuSH → C₄H₉S* + ½ H₂)", "molecules_in_the_cell": 9, "molecules_per_nm2": 5.9, "height_Å": 7.8, "bonds_to_the_face": {"S–Mo": {"for_each_molecule": 3.0, "mean_Å": 2.52}}, "share_of_the_face_hidden_from_above": 1.0, "widest_opening_from_above_Å": 0.0, "widest_opening_with_one_missing_Å": 0.5, "energy_of_adding_the_first_eV": {"r²SCAN+rVV10": -3.02, "rev-vdW-DF2": -2.81, "optB88-vdW": -2.8, "spread": "0.22 eV (7%)"}, "loss_by_heat": {"equation": "C₄H₉S* → C₄H₉* + S*", "doubts": ["Some of these results are doubtful; see the notes after them."], "reaction_energy_eV": {"r²SCAN+rVV10": -0.21, "rev-vdW-DF2": -0.24, "optB88-vdW": -0.14, "spread": "0.10 eV (48%)"}, "vibrations": "calculated and estimated", "notes_on_the_results": {"doubts": ["By r²SCAN+rVV10 at 400 °C its product mostly falls back, so its rate of crossing is an upper limit on its decomposing by this path.", "In C₄H₉S* → C₄H₉* + S* nothing was followed to the gas. Its products were reached by no joined path, and may still lie far above their lowest places. So the molecule may decompose nearly as fast as it crosses that top.", "Its reaction energy is that of a lower form of the product, to which no way was calculated.", "The layer is crowded, in that its weakest molecule gains 0.7 eV less than a lone one in r²SCAN+rVV10. Any one molecule's loss can relieve that, so a fast loss may only thin the layer."]}}, "loss_by_H₂": {"equation": "C₄H₉S* + H₂ → BuSH + H*", "doubts": ["Some of these results are doubtful; see the notes after them."], "reaction_energy_with_the_by_product_in_the_gas_eV": {"r²SCAN+rVV10": 1.88, "rev-vdW-DF2": 1.78, "optB88-vdW": 2.0, "spread": "0.22 eV (12%)"}, "vibrations": "calculated", "log10_rate_per_molecule_per_second": {"r²SCAN+rVV10": [-10.2, -4.6, -2.1], "rev-vdW-DF2": [-7.8, -3.8, -1.6], "optB88-vdW": [-9.7, -5.4, -2.9], "spread": [2.4, 1.6, 1.3]}, "notes_on_the_results": {"doubts": ["Its saddle is that of one stage of the reaction, and wasn't joined to the reactants and the product, so a higher one may lie on the way.", "The saddle relaxes back to a split H₂, whose energy is known only in r²SCAN+rVV10. The other methods' rates shift that by their median difference in 35 like losses on this face.", "This is of H₂'s binding. No bound state of the whole molecule was found.", "The layer is crowded, in that its weakest molecule gains 0.7 eV less than a lone one in r²SCAN+rVV10. Any one molecule's loss can relieve that, so a fast loss may only thin the layer."]}}}, "Si₃N₄": {"height_Å": 4.0, "bonds_to_the_face": {"S–Si": {"for_each_molecule": 1.0, "mean_Å": 2.16}}, "share_of_the_face_hidden_from_above": 0.75, "widest_opening_with_one_missing_Å": 5.9, "face's_protons_left_in_the_cell": {"N–H": 9}, "energy_of_adding_the_first_eV": {"r²SCAN+rVV10": -0.42, "rev-vdW-DF2": -0.42, "optB88-vdW": -0.54, "HSE06-D3(BJ)": -0.61, "ωB97M-V": -0.45, "spread": "0.19 eV (45%)"}, "notes_on_the_results": {"doubts": ["By r²SCAN+rVV10 this form wouldn't be taken up in 100 s at 100 Pa and then stay for a second, between 100 and 300 °C, so the layer may not form."]}}}, "precursor_on_a_full_layer": {"Mo(110)": {"note": "These take the layer as given, though r²SCAN+rVV10 doesn't show it to stay at 250 or 400 or 550 °C.", "cell": "1.54 nm², with 214 atoms in the slab and its layer, 2×2 k-points and a cutoff of 570 eV", "doubts": ["Some of these results are doubtful; see the notes after them."], "not_searched": ["The products of scission of its Mo–O bond didn't keep their bonds as DFT relaxed them."], "whole_molecule": {"held_by": "the charge that it has traded with the surface, with no bond or hydrogen bond, going by distances", "shortest_distances_Å": {"its Mo to an inhibitor's H": 2.66}, "bader_charge_of_the_bound_molecule_e": -0.63, "binding_energy_eV": {"r²SCAN+rVV10": -1.28, "rev-vdW-DF2": -1.04, "optB88-vdW": -1.19, "spread": "0.24 eV (19%)"}, "vibrations": "estimated", "desorption": {"log10_prefactor_per_second_at_400_C": 15.9, "log10_rate_constant_per_second": {"r²SCAN+rVV10": [4.9, 7.4, 8.9], "rev-vdW-DF2": [7.3, 9.2, 10.4], "optB88-vdW": [5.8, 8.1, 9.5], "spread": [2.4, 1.8, 1.5]}}}, "notes_on_the_results": {"doubts": ["The whole precursor also has a lower state between the inhibitors. In r²SCAN+rVV10 it lies at -1.70 eV from the gas, and a held structure on that way in at +0.13. The rates don't wait in it, and so may be too high where it's cool.", "The bound precursor is partly or wholly an ion, with no bond to the face or the layer. Such ions repel, so this binding holds only for about one to a cell, and doesn't show that they would fill the sites. No hybrid checked that transfer of charge, which semilocal functionals tend to overstate."]}}, "Si₃N₄": "It wasn't calculated, since this layer isn't shown to stay at any of these temperatures, by any of the methods."}, "precursor_on_a_layer_with_one_molecule_missing": {"Mo(110)": {"note": "These take the layer as given, though r²SCAN+rVV10 doesn't show it to stay at 250 or 400 or 550 °C.", "cell": "1.54 nm², with 200 atoms in the slab and its layer, 2×2 k-points and a cutoff of 570 eV", "doubts": ["Some of these results are doubtful; see the notes after them."], "whole_molecule": {"held_by": "the charge that it has traded with the surface, with no bond or hydrogen bond, going by distances", "shortest_distances_Å": {"its F to an inhibitor's H": 2.19}, "height_of_its_Mo_above_the_undisturbed_layer's_highest_heavy_atom_Å": 0.7, "bader_charge_of_the_bound_molecule_e": -0.79, "binding_energy_eV": {"r²SCAN+rVV10": -1.68, "rev-vdW-DF2": -1.23, "optB88-vdW": -1.43, "spread": "0.45 eV (27%)"}, "vibrations": "estimated", "desorption": {"log10_prefactor_per_second_at_400_C": 15.9, "log10_rate_constant_per_second": {"r²SCAN+rVV10": [1.1, 4.4, 6.5], "rev-vdW-DF2": [5.5, 7.8, 9.3], "optB88-vdW": [3.5, 6.3, 8.0], "spread": [4.4, 3.4, 2.8]}}}, "notes_on_the_results": {"doubts": ["The bound precursor is partly or wholly an ion, with no bond to the face or the layer. Such ions repel, so this binding holds only for about one to a cell, and doesn't show that they would fill the sites. No hybrid checked that transfer of charge, which semilocal functionals tend to overstate."]}}, "Si₃N₄": "It wasn't calculated, since this layer isn't shown to stay at any of these temperatures, by any of the methods."}, "comparison": {"about": "These are calculated steps on ideal slabs, and no forecast of whether or where a film grows, even where the methods agree. A rule that we built on such steps called 22 of 50 published cases of selective deposition rightly (44%), where always saying “no selectivity” gets 25. What follows comes from the same states as the rates above. The precursor's uptake is how often an empty site gains it for at least a second. Where the bound molecule stays that long, every collision is assumed to count, less any that a calculated saddle before that state turns back. Otherwise it's the collisions times the chance of its likeliest reaction that leaves its central atom there. It has a range where a product can fall back or carry that atom off, or where the whole molecule, if it ignored its neighbours, would fill most sites but leaves within a second, as the further step that uses that state up takes a second or no time. Where r²SCAN+rVV10 has a by-product leave within that second, its calculated exit is the further step, and gives no range. By our own criterion the inhibitor stays where a lone molecule takes the layer's form within 100 s at 100 Pa, and then can't return to the gas within a second. A form that loses an H to a metal, or an acidic one to a bare metallic nitride's N or a metal's adsorbed O (whose hop to the metal is assumed), stays instead unless it's over 0.2 eV uphill in free energy, with that H adsorbed or gone as H₂ at 0.1 Pa, and always where we lack the H's energy. The layer is then taken to be complete, unless heat removes one of its molecules, or takes one over the top of a scission on a metal (other than a β hydrogen's), within a second, which may only thin it, and the precursor then has no rate. Nor has it where a form that wouldn't last crosses such a top, or loses one of two fragments other than H, sooner than it returns to the gas. Otherwise, where no form stays the surface is taken to be clean, though a few molecules may still break there, and where only another form does, whose layer wasn't calculated, the precursor has no rate. A layer is full by our own cut-off on what a further molecule gains, and a missing molecule's site is as it was before the inhibitor came. Further bonds, cross-links and reactions of a molecule's leftover ligands are left out, and only a few sorts of loss were searched. A form that has given off a by-product is assumed not to return, though on a hydroxylated oxide it might, by taking a neighbouring OH's proton.", "the_inhibitor's_fate": {"Mo(110)": {"r²SCAN+rVV10": ["thins or decomposes", "thins or decomposes", "thins or decomposes"], "rev-vdW-DF2": ["thins or decomposes", "thins or decomposes", "thins or decomposes"], "optB88-vdW": ["thins or decomposes", "thins or decomposes", "thins or decomposes"]}, "Si₃N₄": {"r²SCAN+rVV10": ["reacts too slowly to stay", "reacts too slowly to stay", "reacts too slowly to stay"], "rev-vdW-DF2": ["reacts too slowly to stay", "reacts too slowly to stay", "reacts too slowly to stay"], "optB88-vdW": ["reacts too slowly to stay", "reacts too slowly to stay", "reacts too slowly to stay"], "HSE06-D3(BJ)": ["reacts too slowly to stay", "reacts too slowly to stay", "reacts too slowly to stay"], "ωB97M-V": ["reacts too slowly to stay", "reacts too slowly to stay", "reacts too slowly to stay"]}}, "log10_of_the_precursor's_uptake_on_Mo(110)_over_that_on_Si₃N₄": {"without the inhibitor": {"r²SCAN+rVV10": [0.0, 0.0, 0.1], "rev-vdW-DF2": [0.0, 0.1, 0.2], "optB88-vdW": [0.0, 0.0, 0.0], "spread": [0.0, 0.1, 0.2]}}, "at_400_C": {"without the inhibitor": "By r²SCAN+rVV10, on Mo(110) the precursor is taken up by reacting (MoOF₄ → MoOF₃* + F*), at about 10^4 s⁻¹. On Mo(110) DFT didn't search for a barrier on the way to that path's start, so the rate may be too high. On Si₃N₄ the precursor is taken up by reacting (N–H* + MoOF₄ → N–MoOF₃* + HF), at about 10^4 s⁻¹. Its calculated uptake is within tenfold on the two by all 3 methods. It's over 1 s⁻¹ on both by all 3 methods."}}, "run_times": {"about": "Measured hours of all the calculations that this pair draws on, most of which other records share. A card is a GPU.", "programs": ["dft", "dft", "PET-MAD-S 1.6.0", "dft-python", "simple-dftd3 1.7"], "r²SCAN+rVV10": {"core_hours": 3216.26}, "rev-vdW-DF2": {"core_hours": 313.45}, "optB88-vdW": {"core_hours": 302.72}, "HSE06-D3(BJ)": {"core_hours": 7.18, "card_hours": 0.12}, "ωB97M-V": {"core_hours": 0.56, "card_hours": 0.13}, "searches, and other runs": {"core_hours": 917.61, "card_hours": 0.32}}}